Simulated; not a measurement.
{"formula": "Zr5Sb3Se", "space_group": "P6_3/mcm", "property": "orbital make-up of the electronic states", "method": {"name": "r²SCAN, with Löwdin's projections of the states", "program": "our DFT code", "known_error": "In our tests on 61 crystals, our DFT code and VASP agreed within 0.05 eV on a centre and 1 point on a share nine times in ten, but another choice of orbitals often changes a share by 10 to 60% of itself, and typically moves a centre by 0.1 eV, or by 0.3 for an early metal's d and 0.7 for a metal's p."}, "notes": ["Our DFT code projects the states on free atoms' orbitals, made orthogonal by Löwdin's method, and our own script averages over energy, so counts and shares are approximate.", "A shell's centre is the mean energy of the middle 80% of its filled states, over all its element's atoms, and its marks are the means around their 10% and 90% points. Its count includes its share of the bonds, so a formally empty shell has one too.", "Energies are from the Fermi level, and states are counted down to −17 eV. A shell may have gaps between its marks, so its centre is a mean and needn't be a level. Weight in a distant band can pull a mark far out, and the centre too.", "Densities of states are of both spins, and are converged to about 5%, except beside narrow peaks and in dips. Those at the Fermi level are averaged over about 0.1 eV, so beside a steep edge they take in its tail.", "The rest of the states lies in shells that aren't named, such as most elements' outer s, or in no orbital, as between the atoms. Most metals' empty p shells aren't projected on, so their neighbours' counts and shares take in part of that weight.", "These states are calculated without spin–orbit coupling, which would split Sb 5p and Se 4p."], "values": {"filled_shells": {"Zr 4d": {"electrons_per_atom": 3.3, "centre_eV": -2.48, "lower_mark_eV": -6.9, "upper_mark_eV": -0.4}, "Sb 5s": {"electrons_per_atom": 1.5, "centre_eV": -10.56, "lower_mark_eV": -11.3, "upper_mark_eV": -8.4}, "Sb 5p": {"electrons_per_atom": 3.6, "centre_eV": -3.92, "lower_mark_eV": -5.7, "upper_mark_eV": -2.3}, "Se 4p": {"electrons_per_atom": 4.4, "centre_eV": -5.39, "lower_mark_eV": -7.0, "upper_mark_eV": -2.5}}, "states_at_the_fermi_level_per_eV_per_atom": 0.61, "mean_states_per_eV_per_atom_in_ranges_from_the_fermi_level": {"−1.5 to 0 eV": 0.58, "−0.3 to 0 eV": 0.64, "0 to 0.3 eV": 0.47, "0 to 1.5 eV": 0.79}, "shares_at_the_fermi_level_percent": {"Zr 4d": 82, "Sb 5p": 8, "Se 4p": 2, "Sb 5s": 1, "the rest": 7}, "states_at_the_fermi_level_per_eV_per_atom_of_its_element": {"Zr 4d": 0.9, "Sb 5s": 0.017, "Sb 5p": 0.14, "Se 4p": 0.13}}, "structure": {"cell": {"a": 8.568, "c": 6.099}, "sites": [["Zr", "4d", "1/3", "2/3", 0], ["Zr", "6g", 0.2636, 0, 0.25], ["Sb", "6g", 0.6056, 0, 0.25], ["Se", "2b", 0, 0, 0]], "relaxed_in": "r²SCAN", "starting_structure": "a calculated one from the Materials Project"}, "ground_state": {"method": "r²SCAN", "program": "our DFT code", "energy_above_hull_meV_per_atom": 33, "magnetic_order": "none"}, "notes_on_the_results": {"notes": ["Within 1.5 eV of the Fermi level the density of states, per eV and atom and averaged over about 0.1 eV, is highest (1.21) at +1.25 eV. Within 1.5 eV of the Fermi level it is lowest (0.28) at −0.70 eV."]}, "run_times": {"this_property": ["Our DFT code, r²SCAN single point with density of states (18 atoms, 150 k-points, 891-point k-mesh for the density of states): 29 s on 16 vCPUs (AMD EPYC)."]}}